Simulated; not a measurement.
{"formula": "ScIr2Zn", "space_group": "P4/mmm", "property": "plasma frequency and Fermi velocity", "method": {"name": "r²SCAN", "program": "The DFT code and BoltzTraP2 26.3.1", "known_error": "In our tests on 28 metals, its plasma frequencies missed the measured ones by 13% in the median and were mostly too high, most of all in the magnets Fe and FeSn, at 1.7 and 2.6 times the measured."}, "notes": ["BoltzTraP2 interpolated the bands from 312 irreducible k-points. The sums over the Fermi surface are at 300 K, without spin–orbit coupling. The plasma frequency is Drude's, unscreened. All electrons are taken to have one mean free path λ, which isn't calculated. Correlations that make electrons heavier are left out."], "values": {"plasma_frequency_eV": 6.13, "rms_fermi_velocity_1e5_m_per_s": 8.51, "resistivity_times_mean_free_path_1e-16_ohm_m2": 11.3, "lowest_plasma_frequency_eV": 5.89, "highest_plasma_frequency_eV": 6.6, "resistivity_times_mean_free_path_along_best_axis_1e-16_ohm_m2": 9.5, "resistivity_times_mean_free_path_along_worst_axis_1e-16_ohm_m2": 12.5}, "structure": {"cell": {"a": 3.143, "c": 6.08}, "sites": [["Sc", "1a", 0, 0, 0], ["Ir", "2h", 0.5, 0.5, 0.2663], ["Zn", "1b", 0, 0, 0.5]], "relaxed_in": "r²SCAN", "starting_structure": "a calculated one from the Alexandria database"}, "ground_state": {"method": "r²SCAN", "program": "dft", "energy_above_hull_meV_per_atom": 25, "magnetic_order": "none"}, "notes_on_the_results": {"notes": ["The plasma frequency is 5.89 eV in the ab plane and 6.60 along c, with a root mean square of 6.13. On their own k-mesh, these sums have 0.30 states per eV and atom at the Fermi level.", "The resistivity times λ is 12.5 × 10⁻¹⁶ Ω m² in the ab plane and 9.50 along c, with a harmonic mean of 11.3."]}, "run_times": {"this_property": ["r²SCAN single point with band energies, 3 runs (4 atoms, 810 k-points): from 7 s (bands at 126 k-points) to 13 s (bands at 320 k-points) on 4 vCPUs (AMD EPYC), summing to 29 s.", "BoltzTraP2, band interpolation and Boltzmann transport, 2 runs (4 atoms, 5 bands): 10 s (312 irreducible k-points) and 13 s (126 irreducible k-points) on 4 vCPUs (AMD EPYC).", "Together these used 3.5 vCPU-minutes."]}}